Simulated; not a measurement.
{"formula": "ZrS2Br12", "space_group": "R-3m", "property": "spin–orbit splittings at the band edges", "method": {"name": "r²SCAN with spin–orbit coupling", "program": "dft", "known_error": "In our tests on 11 semiconductors with no atom heavier than tellurium, r²SCAN's split-off energies were typically 5% under the measured ones (in Carrier and Wei, arXiv:cond-mat/0403409), while its gaps are usually too narrow, and its spin splittings have had only one test against measurement (Sakano et al., arXiv:1205.3005)."}, "notes": ["The bands, and so the gap, were made self-consistent with spin–orbit coupling, with no atom moved.", "The crystal has an inversion, which with time reversal keeps every level twofold, so no band's spins are split.", "Coordinates of k are in the reciprocal axes of the conventional cell."], "caution": "The crystal's structure or ground state is in some doubt; see the notes after the results.", "structure": {"cell": {"a": 11.711, "c": 13.997}, "sites": [["Zr", "3a", 0, 0, 0], ["S", "6c", 0, 0, 0.2913], ["Br", "18h", 0.0997, 0.9003, 0.6416], ["Br", "18h", 0.1038, 0.8962, 0.1132]], "relaxed_in": "r²SCAN+rVV10", "starting_structure": "a calculated one, made by putting other elements into a structure from the Materials Project or the Crystallography Open Database and relaxing it with the learned potential PET-OMat"}, "values": {"r²SCAN_gap_without_the_coupling_eV": 1.91, "r²SCAN_gap_with_the_coupling_eV": 1.9, "valence_top_at": "Γ", "conduction_bottom_at": "zone-boundary point k = (0, 1, 0.5)", "valence_spin_splitting_meV": 0, "valence_spin_splitting_coefficient_α_eV_Å": 0, "conduction_spin_splitting_meV": 0, "conduction_spin_splitting_coefficient_α_eV_Å": 0}, "ground_state": {"method": "r²SCAN+rVV10", "program": "dft", "energy_above_hull_meV_per_atom": 22, "magnetic_order": "none"}, "notes_on_the_results": {"notes": ["Without the coupling, neither edge is a threefold level that lies clear of the other bands, so no split-off energy is given.", "The remaining notes are on the crystal's structure and ground state.", "The crystal's relaxation moved far from the starting structure.", "In our tests on crystals of molecules, so narrow a gap in r²SCAN+rVV10 was typically 25 to 40% narrower than HSE06's."]}, "run_times": {"this_property": ["r²SCAN single point, 2 runs (15 atoms): 10 s (3×3×3 k-mesh) and 17 s (108 k-points) on 4 vCPUs (Intel Xeon).", "r²SCAN single point with band energies (15 atoms, 3×3×3 k-mesh, bands at 28 k-points): 20 s on 16 vCPUs (Intel Xeon).", "r²SCAN single point with band energies (15 atoms, 3×3×3 k-mesh, bands at 19 k-points): 15 s on 4 vCPUs (Intel Xeon).", "r²SCAN+SOC single point with band energies (15 atoms, 3×3×3 k-mesh, with a search for the band edges over many further k-points): 14 s on 16 vCPUs (Intel Xeon).", "Together these used 12 vCPU-minutes."]}}